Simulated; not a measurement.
{"series": "on several surfaces: WF₆ binds at X–H and loses F as HF", "what_changes": "the surface", "about": "These values are gathered from the members' own records, and the series may have further members that aren't given here. A pair of members is compared in the methods that have both. The methods disagree on it if two put it in opposite orders, each by more than any stated margin, and it's otherwise too close to tell if one is within that margin. Signs are counted likewise. A percentage is null where the mean size is within the margin. Agreement between methods doesn't show that they're right.", "quantities": [{"quantity": "the barrier from the lowest earlier minimum on the surface to the saddle, in eV", "methods_and_checks": [{"for": ["4H-SiC(0001), with one H on each top Si atom"], "about": "Plane-wave PAW DFT on slabs in VASP 6.6.1, with no zero-point terms. A learned potential proposed the structures, r²SCAN+rVV10 converged them, and any other method is a single point on those. This sort of step hasn't been checked against measurements. Where 17 of our saddles' energies from the gas were set against experiments, mostly for small molecules on silicon and metals, r²SCAN+rVV10 was off by 0.38 eV on average (70% of their mean size), and too low in 16. On the same structures the error was 0.30 eV (55%) in rev-vdW-DF2, 0.28 eV (51%) in RPBE. These checks, and any counts of repeated searches, are from calculations in our DFT code, another code. On our DFT code's structures for 81 cases, VASP's barriers and energies differed from that code's by a mean 0.016 eV in r²SCAN+rVV10 (1.4% of their mean size), by 0.009 eV or less in HSE06-D3(BJ) and RPBE (under 1%), and by 0.031 eV in rev-vdW-DF2 (3%). In the 38 quickest of 64 cases that were repeated whole, r²SCAN+rVV10's values differed by a median 0.013 eV (1%). But three of those searches ended with another path or site, and had values up to fourfold, or 1.5 eV, apart. RPBE has no dispersion term, so can put a state that dispersion binds, as it does a large adsorbed molecule, far too high. The methods' agreement is therefore also counted without it. A value “on a cluster” is a hybrid's on the slab, corrected to the named method on a cluster that is cut from it, and so isn't independent of that hybrid's."}, {"for": ["GaN(10-10), with one NH₂ on each top Ga and one H on each top N", "amorphous HfO₂ with 6.7 OH per nm²", "chlorinated α-Al₂O₃(0001), with 5.1 terminal Cl and 5.1 bridging OH per nm²", "hydroxylated monoclinic HfO₂(-111), with 2.3 terminal OH, 2.3 bridging OH and 2.3 H₂O per nm²", "hydroxylated monoclinic HfO₂(001), with 7.6 bridging OH per nm²", "hydroxylated monoclinic ZrO₂(-111), with 2.3 terminal OH, 2.3 bridging OH and 2.3 H₂O per nm²", "hydroxylated monoclinic ZrO₂(-111), with 4.5 bridging OH per nm²", "hydroxylated monoclinic ZrO₂(001), with 7.5 bridging OH per nm²", "hydroxylated α-Al₂O₃(0001), with 5.1 terminal OH and 5.1 bridging OH per nm²", "hydroxylated α-Al₂O₃(1-102), with 4.1 terminal OH and 4.1 bridging OH per nm²"], "about": "Plane-wave PAW DFT on slabs in VASP 6.6.1, with no zero-point terms. A learned potential proposed the structures, r²SCAN+rVV10 converged them, and any other method is a single point on those. This sort of step missed our check against measurements. Against 4 measured apparent activation energies, of silanes with silica's OH and of water with Al–CH₃, with zero-point terms added, r²SCAN+rVV10 was off by 0.27 eV on average (31% of their mean size), and too low in 2. On the same structures the error was 0.26 eV (30%) in HSE06-D3(BJ), 0.28 eV (33%) in rev-vdW-DF2, 0.48 eV (56%) in RPBE. Of 5 differences over 0.3 eV between those cases, r²SCAN+rVV10 had the right sign in 3, and was off by 0.45 eV (55%) on average. One reference was measured in supercritical CO₂, and one is our slope through two measured rates. No barrier of a metal precursor, or on a nitride, was checked. As a rough test of energies, one molecule's ligand exchanges in r²SCAN+rVV10 released this share of a whole cycle's measured heat, which includes the film's condensation: 72% for Al₂O₃. These checks, and any counts of repeated searches, are from calculations in our DFT code, another code. On our DFT code's structures for 81 cases, VASP's barriers and energies differed from that code's by a mean 0.016 eV in r²SCAN+rVV10 (1.4% of their mean size), by 0.009 eV or less in HSE06-D3(BJ) and RPBE (under 1%), and by 0.031 eV in rev-vdW-DF2 (3%). In the 38 quickest of 64 cases that were repeated whole, r²SCAN+rVV10's values differed by a median 0.013 eV (1%). But three of those searches ended with another path or site, and had values up to fourfold, or 1.5 eV, apart. RPBE has no dispersion term, so can put a state that dispersion binds, as it does a large adsorbed molecule, far too high. The methods' agreement is therefore also counted without it."}, {"for": ["amorphous SiO₂ with 4.1 OH per nm²", "dried amorphous SiO₂, with strained, exposed Si and 1.4 free OH per nm²", "α-cristobalite SiO₂(101) with 2.4 OSiMe₃ and 2.4 OH per nm²", "α-cristobalite SiO₂(101) with 4.9 NH₂ per nm²", "α-quartz SiO₂(0001) with 9.7 geminal silanols per nm²", "β-Si₃N₄(0001) with 6.0 OH and 6.0 NH per nm²", "β-Si₃N₄(10-10) with 4.5 NH₂ and 4.5 NH per nm²"], "about": "Plane-wave PAW DFT on slabs in VASP 6.6.1, with no zero-point terms. A learned potential proposed the structures, r²SCAN+rVV10 converged them, and any other method is a single point on those. This sort of step missed our check against measurements. Against 4 measured apparent activation energies, of silanes with silica's OH and of water with Al–CH₃, with zero-point terms added, r²SCAN+rVV10 was off by 0.27 eV on average (31% of their mean size), and too low in 2. On the same structures the error was 0.26 eV (30%) in HSE06-D3(BJ), 0.28 eV (33%) in rev-vdW-DF2, 0.48 eV (56%) in RPBE. Of 5 differences over 0.3 eV between those cases, r²SCAN+rVV10 had the right sign in 3, and was off by 0.45 eV (55%) on average. One reference was measured in supercritical CO₂, and one is our slope through two measured rates. No barrier of a metal precursor, or on a nitride, was checked. As a rough test of energies, one molecule's ligand exchanges in r²SCAN+rVV10 released this share of a whole cycle's measured heat, which includes the film's condensation: 72% for Al₂O₃. These checks, and any counts of repeated searches, are from calculations in our DFT code, another code. On our DFT code's structures for 81 cases, VASP's barriers and energies differed from that code's by a mean 0.016 eV in r²SCAN+rVV10 (1.4% of their mean size), by 0.009 eV or less in HSE06-D3(BJ) and RPBE (under 1%), and by 0.031 eV in rev-vdW-DF2 (3%). In the 38 quickest of 64 cases that were repeated whole, r²SCAN+rVV10's values differed by a median 0.013 eV (1%). But three of those searches ended with another path or site, and had values up to fourfold, or 1.5 eV, apart. RPBE has no dispersion term, so can put a state that dispersion binds, as it does a large adsorbed molecule, far too high. The methods' agreement is therefore also counted without it. A value “on a cluster” is a hybrid's on the slab, corrected to the named method on a cluster that is cut from it, and so isn't independent of that hybrid's."}], "members": [{"member": "4H-SiC(0001), with one H on each top Si atom", "note": "Its own record lists a doubt.", "r²SCAN+rVV10": 3.03, "HSE06-D3(BJ)": 2.97, "rev-vdW-DF2": 2.99, "RPBE": 3.55, "ωB97M-V on a cluster": 3.26}, {"member": "GaN(10-10), with one NH₂ on each top Ga and one H on each top N", "note": "Its own record lists a doubt.", "r²SCAN+rVV10": 0.97, "HSE06-D3(BJ)": 0.92, "rev-vdW-DF2": 0.86, "RPBE": 0.78}, {"member": "amorphous HfO₂ with 6.7 OH per nm²", "note": "No path was found."}, {"member": "amorphous SiO₂ with 4.1 OH per nm²", "note": "It lies at whichever site of one amorphous patch its own search chose, so a difference from another member can be that of their sites.", "r²SCAN+rVV10": 0.54, "HSE06-D3(BJ)": 0.75, "rev-vdW-DF2": 0.65, "RPBE": 0.86, "ωB97M-V on a cluster": 0.71}, {"member": "chlorinated α-Al₂O₃(0001), with 5.1 terminal Cl and 5.1 bridging OH per nm²", "note": "Other bonds changed too, so its value isn't this step's."}, {"member": "dried amorphous SiO₂, with strained, exposed Si and 1.4 free OH per nm²", "note": "It lies at whichever site of one amorphous patch its own search chose, so a difference from another member can be that of their sites.", "r²SCAN+rVV10": 0.76, "HSE06-D3(BJ)": 0.9, "rev-vdW-DF2": 0.78, "RPBE": 0.95, "ωB97M-V on a cluster": 0.88}, {"member": "hydroxylated monoclinic HfO₂(-111), with 2.3 terminal OH, 2.3 bridging OH and 2.3 H₂O per nm²", "note": "Its value was withheld."}, {"member": "hydroxylated monoclinic HfO₂(001), with 7.6 bridging OH per nm²", "note": "Its own record lists a doubt.", "r²SCAN+rVV10": 0.99, "HSE06-D3(BJ)": 0.99, "rev-vdW-DF2": 0.94, "RPBE": 0.86}, {"member": "hydroxylated monoclinic ZrO₂(-111), with 2.3 terminal OH, 2.3 bridging OH and 2.3 H₂O per nm²", "note": "Only a later part of the step has a saddle."}, {"member": "hydroxylated monoclinic ZrO₂(-111), with 4.5 bridging OH per nm²", "note": "Other bonds changed too, so its value isn't this step's."}, {"member": "hydroxylated monoclinic ZrO₂(001), with 7.5 bridging OH per nm²", "r²SCAN+rVV10": 0.92, "HSE06-D3(BJ)": 1.0, "rev-vdW-DF2": 0.87, "RPBE": 1.04}, {"member": "hydroxylated α-Al₂O₃(0001), with 5.1 terminal OH and 5.1 bridging OH per nm²", "note": "Its own record lists a doubt.", "r²SCAN+rVV10": 0.84, "HSE06-D3(BJ)": 0.83, "rev-vdW-DF2": 0.77, "RPBE": 0.73}, {"member": "hydroxylated α-Al₂O₃(1-102), with 4.1 terminal OH and 4.1 bridging OH per nm²", "note": "Its own record lists a doubt. Its path starts with one bond already parted, for which no saddle was located. Its largest rise ends at a product far above its lowest. Its saddle is very loose, or another motion's.", "r²SCAN+rVV10": 2.07, "HSE06-D3(BJ)": 1.92, "rev-vdW-DF2": 1.8, "RPBE": 1.4}, {"member": "α-cristobalite SiO₂(101) with 2.4 OSiMe₃ and 2.4 OH per nm²", "r²SCAN+rVV10": 0.95, "HSE06-D3(BJ)": 1.13, "rev-vdW-DF2": 1.02, "RPBE": 1.59, "ωB97M-V on a cluster": 1.11}, {"member": "α-cristobalite SiO₂(101) with 4.9 NH₂ per nm²", "r²SCAN+rVV10": 0.68, "HSE06-D3(BJ)": 0.74, "rev-vdW-DF2": 0.65, "RPBE": 0.87, "ωB97M-V on a cluster": 0.84}, {"member": "α-quartz SiO₂(0001) with 9.7 geminal silanols per nm²", "note": "Its own record lists a doubt.", "r²SCAN+rVV10": 0.78, "HSE06-D3(BJ)": 0.9, "rev-vdW-DF2": 0.93, "RPBE": 1.52, "ωB97M-V on a cluster": 0.88}, {"member": "β-Si₃N₄(0001) with 6.0 OH and 6.0 NH per nm²", "note": "Its value was withheld."}, {"member": "β-Si₃N₄(10-10) with 4.5 NH₂ and 4.5 NH per nm²", "note": "Its own record lists a doubt.", "r²SCAN+rVV10": 0.97, "HSE06-D3(BJ)": 0.91, "rev-vdW-DF2": 0.83, "RPBE": 0.72, "ωB97M-V on a cluster": 1.03}], "agreement": {"margin": 0.03, "all methods but RPBE and ωB97M-V on a cluster": {"on_each_member's_sign": {"agree": 12, "disagree": 0}, "on_each_pair's_order": {"agree": 46, "disagree": 8, "too_close_to_tell": 12}}, "all methods": {"on_each_member's_sign": {"agree": 12, "disagree": 0}, "on_each_pair's_order": {"agree": 34, "disagree": 21, "too_close_to_tell": 11}}, "HSE06-D3(BJ) against r²SCAN+rVV10": {"on_each_member's_sign": {"agree": 12, "disagree": 0}, "on_each_pair's_order": {"agree": 48, "disagree": 5, "too_close_to_tell": 13}, "mean_difference": 0.0383, "mean_absolute_difference_as_percent_of_the_mean_size": 8.3, "mean_absolute_difference_in_changes_between_members_as_percent_of_their_mean_size": 20.3}, "rev-vdW-DF2 against r²SCAN+rVV10": {"on_each_member's_sign": {"agree": 12, "disagree": 0}, "on_each_pair's_order": {"agree": 49, "disagree": 6, "too_close_to_tell": 11}, "mean_difference": -0.0342, "mean_absolute_difference_as_percent_of_the_mean_size": 8.2, "mean_absolute_difference_in_changes_between_members_as_percent_of_their_mean_size": 20.2}, "RPBE against r²SCAN+rVV10": {"on_each_member's_sign": {"agree": 12, "disagree": 0}, "on_each_pair's_order": {"agree": 34, "disagree": 21, "too_close_to_tell": 11}, "mean_difference": 0.114, "mean_absolute_difference_as_percent_of_the_mean_size": 30.1, "mean_absolute_difference_in_changes_between_members_as_percent_of_their_mean_size": 74.0}, "ωB97M-V on a cluster against r²SCAN+rVV10": {"on_each_member's_sign": {"agree": 7, "disagree": 0}, "on_each_pair's_order": {"agree": 19, "disagree": 0, "too_close_to_tell": 2}, "mean_difference": 0.143, "mean_absolute_difference_as_percent_of_the_mean_size": 13.0, "mean_absolute_difference_in_changes_between_members_as_percent_of_their_mean_size": 8.4}}}, {"quantity": "the largest rise on the whole way from the reactants to the products, any desorption included, in eV", "methods_and_checks": [{"for": ["4H-SiC(0001), with one H on each top Si atom"], "about": "Plane-wave PAW DFT on slabs in VASP 6.6.1, with no zero-point terms. A learned potential proposed the structures, r²SCAN+rVV10 converged them, and any other method is a single point on those. This sort of step hasn't been checked against measurements. Where 17 of our saddles' energies from the gas were set against experiments, mostly for small molecules on silicon and metals, r²SCAN+rVV10 was off by 0.38 eV on average (70% of their mean size), and too low in 16. On the same structures the error was 0.30 eV (55%) in rev-vdW-DF2, 0.28 eV (51%) in RPBE. These checks, and any counts of repeated searches, are from calculations in our DFT code, another code. On our DFT code's structures for 81 cases, VASP's barriers and energies differed from that code's by a mean 0.016 eV in r²SCAN+rVV10 (1.4% of their mean size), by 0.009 eV or less in HSE06-D3(BJ) and RPBE (under 1%), and by 0.031 eV in rev-vdW-DF2 (3%). In the 38 quickest of 64 cases that were repeated whole, r²SCAN+rVV10's values differed by a median 0.013 eV (1%). But three of those searches ended with another path or site, and had values up to fourfold, or 1.5 eV, apart. RPBE has no dispersion term, so can put a state that dispersion binds, as it does a large adsorbed molecule, far too high. The methods' agreement is therefore also counted without it. A value “on a cluster” is a hybrid's on the slab, corrected to the named method on a cluster that is cut from it, and so isn't independent of that hybrid's."}, {"for": ["GaN(10-10), with one NH₂ on each top Ga and one H on each top N", "amorphous HfO₂ with 6.7 OH per nm²", "chlorinated α-Al₂O₃(0001), with 5.1 terminal Cl and 5.1 bridging OH per nm²", "hydroxylated monoclinic HfO₂(-111), with 2.3 terminal OH, 2.3 bridging OH and 2.3 H₂O per nm²", "hydroxylated monoclinic HfO₂(001), with 7.6 bridging OH per nm²", "hydroxylated monoclinic ZrO₂(-111), with 2.3 terminal OH, 2.3 bridging OH and 2.3 H₂O per nm²", "hydroxylated monoclinic ZrO₂(-111), with 4.5 bridging OH per nm²", "hydroxylated monoclinic ZrO₂(001), with 7.5 bridging OH per nm²", "hydroxylated α-Al₂O₃(0001), with 5.1 terminal OH and 5.1 bridging OH per nm²", "hydroxylated α-Al₂O₃(1-102), with 4.1 terminal OH and 4.1 bridging OH per nm²"], "about": "Plane-wave PAW DFT on slabs in VASP 6.6.1, with no zero-point terms. A learned potential proposed the structures, r²SCAN+rVV10 converged them, and any other method is a single point on those. This sort of step missed our check against measurements. Against 4 measured apparent activation energies, of silanes with silica's OH and of water with Al–CH₃, with zero-point terms added, r²SCAN+rVV10 was off by 0.27 eV on average (31% of their mean size), and too low in 2. On the same structures the error was 0.26 eV (30%) in HSE06-D3(BJ), 0.28 eV (33%) in rev-vdW-DF2, 0.48 eV (56%) in RPBE. Of 5 differences over 0.3 eV between those cases, r²SCAN+rVV10 had the right sign in 3, and was off by 0.45 eV (55%) on average. One reference was measured in supercritical CO₂, and one is our slope through two measured rates. No barrier of a metal precursor, or on a nitride, was checked. As a rough test of energies, one molecule's ligand exchanges in r²SCAN+rVV10 released this share of a whole cycle's measured heat, which includes the film's condensation: 72% for Al₂O₃. These checks, and any counts of repeated searches, are from calculations in our DFT code, another code. On our DFT code's structures for 81 cases, VASP's barriers and energies differed from that code's by a mean 0.016 eV in r²SCAN+rVV10 (1.4% of their mean size), by 0.009 eV or less in HSE06-D3(BJ) and RPBE (under 1%), and by 0.031 eV in rev-vdW-DF2 (3%). In the 38 quickest of 64 cases that were repeated whole, r²SCAN+rVV10's values differed by a median 0.013 eV (1%). But three of those searches ended with another path or site, and had values up to fourfold, or 1.5 eV, apart. RPBE has no dispersion term, so can put a state that dispersion binds, as it does a large adsorbed molecule, far too high. The methods' agreement is therefore also counted without it."}, {"for": ["amorphous SiO₂ with 4.1 OH per nm²", "dried amorphous SiO₂, with strained, exposed Si and 1.4 free OH per nm²", "α-cristobalite SiO₂(101) with 2.4 OSiMe₃ and 2.4 OH per nm²", "α-cristobalite SiO₂(101) with 4.9 NH₂ per nm²", "α-quartz SiO₂(0001) with 9.7 geminal silanols per nm²", "β-Si₃N₄(0001) with 6.0 OH and 6.0 NH per nm²", "β-Si₃N₄(10-10) with 4.5 NH₂ and 4.5 NH per nm²"], "about": "Plane-wave PAW DFT on slabs in VASP 6.6.1, with no zero-point terms. A learned potential proposed the structures, r²SCAN+rVV10 converged them, and any other method is a single point on those. This sort of step missed our check against measurements. Against 4 measured apparent activation energies, of silanes with silica's OH and of water with Al–CH₃, with zero-point terms added, r²SCAN+rVV10 was off by 0.27 eV on average (31% of their mean size), and too low in 2. On the same structures the error was 0.26 eV (30%) in HSE06-D3(BJ), 0.28 eV (33%) in rev-vdW-DF2, 0.48 eV (56%) in RPBE. Of 5 differences over 0.3 eV between those cases, r²SCAN+rVV10 had the right sign in 3, and was off by 0.45 eV (55%) on average. One reference was measured in supercritical CO₂, and one is our slope through two measured rates. No barrier of a metal precursor, or on a nitride, was checked. As a rough test of energies, one molecule's ligand exchanges in r²SCAN+rVV10 released this share of a whole cycle's measured heat, which includes the film's condensation: 72% for Al₂O₃. These checks, and any counts of repeated searches, are from calculations in our DFT code, another code. On our DFT code's structures for 81 cases, VASP's barriers and energies differed from that code's by a mean 0.016 eV in r²SCAN+rVV10 (1.4% of their mean size), by 0.009 eV or less in HSE06-D3(BJ) and RPBE (under 1%), and by 0.031 eV in rev-vdW-DF2 (3%). In the 38 quickest of 64 cases that were repeated whole, r²SCAN+rVV10's values differed by a median 0.013 eV (1%). But three of those searches ended with another path or site, and had values up to fourfold, or 1.5 eV, apart. RPBE has no dispersion term, so can put a state that dispersion binds, as it does a large adsorbed molecule, far too high. The methods' agreement is therefore also counted without it. A value “on a cluster” is a hybrid's on the slab, corrected to the named method on a cluster that is cut from it, and so isn't independent of that hybrid's."}], "members": [{"member": "4H-SiC(0001), with one H on each top Si atom", "note": "Its own record lists a doubt.", "r²SCAN+rVV10": 3.03, "HSE06-D3(BJ)": 2.97, "rev-vdW-DF2": 2.99, "RPBE": 3.66, "ωB97M-V on a cluster": 3.26}, {"member": "GaN(10-10), with one NH₂ on each top Ga and one H on each top N", "note": "Its own record lists a doubt.", "r²SCAN+rVV10": 0.97, "HSE06-D3(BJ)": 0.92, "rev-vdW-DF2": 0.86, "RPBE": 0.78}, {"member": "amorphous HfO₂ with 6.7 OH per nm²", "note": "No path was found."}, {"member": "amorphous SiO₂ with 4.1 OH per nm²", "note": "It lies at whichever site of one amorphous patch its own search chose, so a difference from another member can be that of their sites.", "r²SCAN+rVV10": 0.71, "HSE06-D3(BJ)": 0.75, "rev-vdW-DF2": 0.66, "RPBE": 1.08, "ωB97M-V on a cluster": 0.71}, {"member": "chlorinated α-Al₂O₃(0001), with 5.1 terminal Cl and 5.1 bridging OH per nm²", "note": "Other bonds changed too, so its value isn't this step's."}, {"member": "dried amorphous SiO₂, with strained, exposed Si and 1.4 free OH per nm²", "note": "It lies at whichever site of one amorphous patch its own search chose, so a difference from another member can be that of their sites.", "r²SCAN+rVV10": 0.76, "HSE06-D3(BJ)": 0.9, "rev-vdW-DF2": 0.78, "RPBE": 1.32, "ωB97M-V on a cluster": 0.88}, {"member": "hydroxylated monoclinic HfO₂(-111), with 2.3 terminal OH, 2.3 bridging OH and 2.3 H₂O per nm²", "note": "Its own record lists a doubt.", "r²SCAN+rVV10": 1.44, "HSE06-D3(BJ)": 1.21, "rev-vdW-DF2": 1.17, "RPBE": 0.82}, {"member": "hydroxylated monoclinic HfO₂(001), with 7.6 bridging OH per nm²", "note": "Its own record lists a doubt.", "r²SCAN+rVV10": 0.99, "HSE06-D3(BJ)": 0.99, "rev-vdW-DF2": 0.94, "RPBE": 1.06}, {"member": "hydroxylated monoclinic ZrO₂(-111), with 2.3 terminal OH, 2.3 bridging OH and 2.3 H₂O per nm²", "note": "Only a later part of the step has a saddle."}, {"member": "hydroxylated monoclinic ZrO₂(-111), with 4.5 bridging OH per nm²", "note": "Other bonds changed too, so its value isn't this step's."}, {"member": "hydroxylated monoclinic ZrO₂(001), with 7.5 bridging OH per nm²", "r²SCAN+rVV10": 0.92, "HSE06-D3(BJ)": 1.0, "rev-vdW-DF2": 0.87, "RPBE": 1.32}, {"member": "hydroxylated α-Al₂O₃(0001), with 5.1 terminal OH and 5.1 bridging OH per nm²", "note": "Its own record lists a doubt.", "r²SCAN+rVV10": 1.05, "HSE06-D3(BJ)": 0.92, "rev-vdW-DF2": 0.94, "RPBE": 0.96}, {"member": "hydroxylated α-Al₂O₃(1-102), with 4.1 terminal OH and 4.1 bridging OH per nm²", "note": "Its own record lists a doubt. Its path starts with one bond already parted, for which no saddle was located. Its largest rise ends at a product far above its lowest.", "r²SCAN+rVV10": 2.2, "HSE06-D3(BJ)": 1.98, "rev-vdW-DF2": 1.95, "RPBE": 1.4}, {"member": "α-cristobalite SiO₂(101) with 2.4 OSiMe₃ and 2.4 OH per nm²", "r²SCAN+rVV10": 0.95, "HSE06-D3(BJ)": 1.13, "rev-vdW-DF2": 1.02, "RPBE": 2.31, "ωB97M-V on a cluster": 1.11}, {"member": "α-cristobalite SiO₂(101) with 4.9 NH₂ per nm²", "r²SCAN+rVV10": 1.24, "HSE06-D3(BJ)": 0.96, "rev-vdW-DF2": 1.04, "RPBE": 1.08, "ωB97M-V on a cluster": 1.08}, {"member": "α-quartz SiO₂(0001) with 9.7 geminal silanols per nm²", "note": "Its own record lists a doubt.", "r²SCAN+rVV10": 0.78, "HSE06-D3(BJ)": 0.9, "rev-vdW-DF2": 0.93, "RPBE": 1.72, "ωB97M-V on a cluster": 0.88}, {"member": "β-Si₃N₄(0001) with 6.0 OH and 6.0 NH per nm²", "note": "Its value was withheld."}, {"member": "β-Si₃N₄(10-10) with 4.5 NH₂ and 4.5 NH per nm²", "note": "Its own record lists a doubt.", "r²SCAN+rVV10": 0.97, "HSE06-D3(BJ)": 0.91, "rev-vdW-DF2": 0.83, "RPBE": 0.87, "ωB97M-V on a cluster": 1.03}], "agreement": {"margin": 0.03, "all methods but RPBE and ωB97M-V on a cluster": {"on_each_member's_sign": {"agree": 13, "disagree": 0}, "on_each_pair's_order": {"agree": 51, "disagree": 11, "too_close_to_tell": 16}}, "all methods": {"on_each_member's_sign": {"agree": 13, "disagree": 0}, "on_each_pair's_order": {"agree": 31, "disagree": 34, "too_close_to_tell": 13}}, "HSE06-D3(BJ) against r²SCAN+rVV10": {"on_each_member's_sign": {"agree": 13, "disagree": 0}, "on_each_pair's_order": {"agree": 53, "disagree": 8, "too_close_to_tell": 17}, "mean_difference": -0.0362, "mean_absolute_difference_as_percent_of_the_mean_size": 9.9, "mean_absolute_difference_in_changes_between_members_as_percent_of_their_mean_size": 27.5}, "rev-vdW-DF2 against r²SCAN+rVV10": {"on_each_member's_sign": {"agree": 13, "disagree": 0}, "on_each_pair's_order": {"agree": 60, "disagree": 6, "too_close_to_tell": 12}, "mean_difference": -0.0792, "mean_absolute_difference_as_percent_of_the_mean_size": 9.4, "mean_absolute_difference_in_changes_between_members_as_percent_of_their_mean_size": 22.0}, "RPBE against r²SCAN+rVV10": {"on_each_member's_sign": {"agree": 13, "disagree": 0}, "on_each_pair's_order": {"agree": 33, "disagree": 34, "too_close_to_tell": 11}, "mean_difference": 0.182, "mean_absolute_difference_as_percent_of_the_mean_size": 39.3, "mean_absolute_difference_in_changes_between_members_as_percent_of_their_mean_size": 110.9}, "ωB97M-V on a cluster against r²SCAN+rVV10": {"on_each_member's_sign": {"agree": 7, "disagree": 0}, "on_each_pair's_order": {"agree": 18, "disagree": 0, "too_close_to_tell": 3}, "mean_difference": 0.0729, "mean_absolute_difference_as_percent_of_the_mean_size": 9.8, "mean_absolute_difference_in_changes_between_members_as_percent_of_their_mean_size": 19.1}}}, {"quantity": "the saddle's energy from the gas, in eV", "methods_and_checks": [{"for": ["4H-SiC(0001), with one H on each top Si atom"], "about": "Plane-wave PAW DFT on slabs in VASP 6.6.1, with no zero-point terms. A learned potential proposed the structures, r²SCAN+rVV10 converged them, and any other method is a single point on those. This sort of step hasn't been checked against measurements. Where 17 of our saddles' energies from the gas were set against experiments, mostly for small molecules on silicon and metals, r²SCAN+rVV10 was off by 0.38 eV on average (70% of their mean size), and too low in 16. On the same structures the error was 0.30 eV (55%) in rev-vdW-DF2, 0.28 eV (51%) in RPBE. These checks, and any counts of repeated searches, are from calculations in our DFT code, another code. On our DFT code's structures for 81 cases, VASP's barriers and energies differed from that code's by a mean 0.016 eV in r²SCAN+rVV10 (1.4% of their mean size), by 0.009 eV or less in HSE06-D3(BJ) and RPBE (under 1%), and by 0.031 eV in rev-vdW-DF2 (3%). In the 38 quickest of 64 cases that were repeated whole, r²SCAN+rVV10's values differed by a median 0.013 eV (1%). But three of those searches ended with another path or site, and had values up to fourfold, or 1.5 eV, apart. RPBE has no dispersion term, so can put a state that dispersion binds, as it does a large adsorbed molecule, far too high. The methods' agreement is therefore also counted without it. A value “on a cluster” is a hybrid's on the slab, corrected to the named method on a cluster that is cut from it, and so isn't independent of that hybrid's."}, {"for": ["GaN(10-10), with one NH₂ on each top Ga and one H on each top N", "amorphous HfO₂ with 6.7 OH per nm²", "chlorinated α-Al₂O₃(0001), with 5.1 terminal Cl and 5.1 bridging OH per nm²", "hydroxylated monoclinic HfO₂(-111), with 2.3 terminal OH, 2.3 bridging OH and 2.3 H₂O per nm²", "hydroxylated monoclinic HfO₂(001), with 7.6 bridging OH per nm²", "hydroxylated monoclinic ZrO₂(-111), with 2.3 terminal OH, 2.3 bridging OH and 2.3 H₂O per nm²", "hydroxylated monoclinic ZrO₂(-111), with 4.5 bridging OH per nm²", "hydroxylated monoclinic ZrO₂(001), with 7.5 bridging OH per nm²", "hydroxylated α-Al₂O₃(0001), with 5.1 terminal OH and 5.1 bridging OH per nm²", "hydroxylated α-Al₂O₃(1-102), with 4.1 terminal OH and 4.1 bridging OH per nm²"], "about": "Plane-wave PAW DFT on slabs in VASP 6.6.1, with no zero-point terms. A learned potential proposed the structures, r²SCAN+rVV10 converged them, and any other method is a single point on those. This sort of step missed our check against measurements. Against 4 measured apparent activation energies, of silanes with silica's OH and of water with Al–CH₃, with zero-point terms added, r²SCAN+rVV10 was off by 0.27 eV on average (31% of their mean size), and too low in 2. On the same structures the error was 0.26 eV (30%) in HSE06-D3(BJ), 0.28 eV (33%) in rev-vdW-DF2, 0.48 eV (56%) in RPBE. Of 5 differences over 0.3 eV between those cases, r²SCAN+rVV10 had the right sign in 3, and was off by 0.45 eV (55%) on average. One reference was measured in supercritical CO₂, and one is our slope through two measured rates. No barrier of a metal precursor, or on a nitride, was checked. As a rough test of energies, one molecule's ligand exchanges in r²SCAN+rVV10 released this share of a whole cycle's measured heat, which includes the film's condensation: 72% for Al₂O₃. These checks, and any counts of repeated searches, are from calculations in our DFT code, another code. On our DFT code's structures for 81 cases, VASP's barriers and energies differed from that code's by a mean 0.016 eV in r²SCAN+rVV10 (1.4% of their mean size), by 0.009 eV or less in HSE06-D3(BJ) and RPBE (under 1%), and by 0.031 eV in rev-vdW-DF2 (3%). In the 38 quickest of 64 cases that were repeated whole, r²SCAN+rVV10's values differed by a median 0.013 eV (1%). But three of those searches ended with another path or site, and had values up to fourfold, or 1.5 eV, apart. RPBE has no dispersion term, so can put a state that dispersion binds, as it does a large adsorbed molecule, far too high. The methods' agreement is therefore also counted without it."}, {"for": ["amorphous SiO₂ with 4.1 OH per nm²", "dried amorphous SiO₂, with strained, exposed Si and 1.4 free OH per nm²", "α-cristobalite SiO₂(101) with 2.4 OSiMe₃ and 2.4 OH per nm²", "α-cristobalite SiO₂(101) with 4.9 NH₂ per nm²", "α-quartz SiO₂(0001) with 9.7 geminal silanols per nm²", "β-Si₃N₄(0001) with 6.0 OH and 6.0 NH per nm²", "β-Si₃N₄(10-10) with 4.5 NH₂ and 4.5 NH per nm²"], "about": "Plane-wave PAW DFT on slabs in VASP 6.6.1, with no zero-point terms. A learned potential proposed the structures, r²SCAN+rVV10 converged them, and any other method is a single point on those. This sort of step missed our check against measurements. Against 4 measured apparent activation energies, of silanes with silica's OH and of water with Al–CH₃, with zero-point terms added, r²SCAN+rVV10 was off by 0.27 eV on average (31% of their mean size), and too low in 2. On the same structures the error was 0.26 eV (30%) in HSE06-D3(BJ), 0.28 eV (33%) in rev-vdW-DF2, 0.48 eV (56%) in RPBE. Of 5 differences over 0.3 eV between those cases, r²SCAN+rVV10 had the right sign in 3, and was off by 0.45 eV (55%) on average. One reference was measured in supercritical CO₂, and one is our slope through two measured rates. No barrier of a metal precursor, or on a nitride, was checked. As a rough test of energies, one molecule's ligand exchanges in r²SCAN+rVV10 released this share of a whole cycle's measured heat, which includes the film's condensation: 72% for Al₂O₃. These checks, and any counts of repeated searches, are from calculations in our DFT code, another code. On our DFT code's structures for 81 cases, VASP's barriers and energies differed from that code's by a mean 0.016 eV in r²SCAN+rVV10 (1.4% of their mean size), by 0.009 eV or less in HSE06-D3(BJ) and RPBE (under 1%), and by 0.031 eV in rev-vdW-DF2 (3%). In the 38 quickest of 64 cases that were repeated whole, r²SCAN+rVV10's values differed by a median 0.013 eV (1%). But three of those searches ended with another path or site, and had values up to fourfold, or 1.5 eV, apart. RPBE has no dispersion term, so can put a state that dispersion binds, as it does a large adsorbed molecule, far too high. The methods' agreement is therefore also counted without it. A value “on a cluster” is a hybrid's on the slab, corrected to the named method on a cluster that is cut from it, and so isn't independent of that hybrid's."}], "members": [{"member": "4H-SiC(0001), with one H on each top Si atom", "note": "Its own record lists a doubt.", "r²SCAN+rVV10": 2.81, "HSE06-D3(BJ)": 2.65, "rev-vdW-DF2": 2.79, "RPBE": 3.66, "ωB97M-V on a cluster": 2.96}, {"member": "GaN(10-10), with one NH₂ on each top Ga and one H on each top N", "note": "Its own record lists a doubt.", "r²SCAN+rVV10": -0.64, "HSE06-D3(BJ)": -0.69, "rev-vdW-DF2": -0.41, "RPBE": 0.72}, {"member": "amorphous HfO₂ with 6.7 OH per nm²", "note": "No path was found."}, {"member": "amorphous SiO₂ with 4.1 OH per nm²", "note": "It lies at whichever site of one amorphous patch its own search chose, so a difference from another member can be that of their sites.", "r²SCAN+rVV10": -0.03, "HSE06-D3(BJ)": 0.1, "rev-vdW-DF2": 0.18, "RPBE": 1.08, "ωB97M-V on a cluster": 0.07}, {"member": "chlorinated α-Al₂O₃(0001), with 5.1 terminal Cl and 5.1 bridging OH per nm²", "note": "Its own record lists a doubt.", "r²SCAN+rVV10": 2.43, "HSE06-D3(BJ)": 2.53, "rev-vdW-DF2": 2.49, "RPBE": 3.79}, {"member": "dried amorphous SiO₂, with strained, exposed Si and 1.4 free OH per nm²", "note": "It lies at whichever site of one amorphous patch its own search chose, so a difference from another member can be that of their sites.", "r²SCAN+rVV10": 0.24, "HSE06-D3(BJ)": 0.33, "rev-vdW-DF2": 0.41, "RPBE": 1.32, "ωB97M-V on a cluster": 0.33}, {"member": "hydroxylated monoclinic HfO₂(-111), with 2.3 terminal OH, 2.3 bridging OH and 2.3 H₂O per nm²", "note": "Its own record lists a doubt.", "r²SCAN+rVV10": -1.68, "HSE06-D3(BJ)": -1.55, "rev-vdW-DF2": -1.05, "RPBE": 0.72}, {"member": "hydroxylated monoclinic HfO₂(001), with 7.6 bridging OH per nm²", "note": "Its own record lists a doubt. Its saddle is very loose, or another motion's.", "r²SCAN+rVV10": -0.69, "HSE06-D3(BJ)": -0.62, "rev-vdW-DF2": -0.29, "RPBE": 1.06}, {"member": "hydroxylated monoclinic ZrO₂(-111), with 2.3 terminal OH, 2.3 bridging OH and 2.3 H₂O per nm²", "note": "Only a later part of the step has a saddle."}, {"member": "hydroxylated monoclinic ZrO₂(-111), with 4.5 bridging OH per nm²", "note": "Its own record lists a doubt.", "r²SCAN+rVV10": -1.97, "HSE06-D3(BJ)": -2.01, "rev-vdW-DF2": -1.44, "RPBE": 0.22}, {"member": "hydroxylated monoclinic ZrO₂(001), with 7.5 bridging OH per nm²", "r²SCAN+rVV10": -0.65, "HSE06-D3(BJ)": -0.54, "rev-vdW-DF2": -0.27, "RPBE": 1.32}, {"member": "hydroxylated α-Al₂O₃(0001), with 5.1 terminal OH and 5.1 bridging OH per nm²", "note": "Its own record lists a doubt.", "r²SCAN+rVV10": -0.22, "HSE06-D3(BJ)": -0.12, "rev-vdW-DF2": -0.03, "RPBE": 0.96}, {"member": "hydroxylated α-Al₂O₃(1-102), with 4.1 terminal OH and 4.1 bridging OH per nm²", "note": "Its own record lists a doubt. Its path starts with one bond already parted, for which no saddle was located. Its largest rise ends at a product far above its lowest. Its saddle is very loose, or another motion's.", "r²SCAN+rVV10": -0.85, "HSE06-D3(BJ)": -0.76, "rev-vdW-DF2": -0.47, "RPBE": 1.0}, {"member": "α-cristobalite SiO₂(101) with 2.4 OSiMe₃ and 2.4 OH per nm²", "r²SCAN+rVV10": 0.59, "HSE06-D3(BJ)": 0.75, "rev-vdW-DF2": 0.8, "RPBE": 2.31, "ωB97M-V on a cluster": 0.75}, {"member": "α-cristobalite SiO₂(101) with 4.9 NH₂ per nm²", "r²SCAN+rVV10": -0.25, "HSE06-D3(BJ)": -0.14, "rev-vdW-DF2": -0.05, "RPBE": 1.08, "ωB97M-V on a cluster": -0.08}, {"member": "α-quartz SiO₂(0001) with 9.7 geminal silanols per nm²", "note": "Its own record lists a doubt.", "r²SCAN+rVV10": 0.44, "HSE06-D3(BJ)": 0.57, "rev-vdW-DF2": 0.69, "RPBE": 1.72, "ωB97M-V on a cluster": 0.56}, {"member": "β-Si₃N₄(0001) with 6.0 OH and 6.0 NH per nm²", "note": "Its value was withheld."}, {"member": "β-Si₃N₄(10-10) with 4.5 NH₂ and 4.5 NH per nm²", "note": "Its own record lists a doubt.", "r²SCAN+rVV10": -0.32, "HSE06-D3(BJ)": -0.32, "rev-vdW-DF2": -0.2, "RPBE": 0.87, "ωB97M-V on a cluster": -0.24}], "agreement": {"margin": 0.03, "all methods but RPBE and ωB97M-V on a cluster": {"on_each_member's_sign": {"agree": 13, "disagree": 0, "too_close_to_tell": 2}, "on_each_pair's_order": {"agree": 101, "disagree": 1, "too_close_to_tell": 3}}, "all methods": {"on_each_member's_sign": {"agree": 5, "disagree": 9, "too_close_to_tell": 1}, "on_each_pair's_order": {"agree": 86, "disagree": 11, "too_close_to_tell": 8}}, "HSE06-D3(BJ) against r²SCAN+rVV10": {"on_each_member's_sign": {"agree": 14, "disagree": 0, "too_close_to_tell": 1}, "on_each_pair's_order": {"agree": 102, "disagree": 1, "too_close_to_tell": 2}, "mean_difference": 0.0647, "mean_absolute_difference_as_percent_of_the_mean_size": 10.6, "mean_absolute_difference_in_changes_between_members_as_percent_of_their_mean_size": 6.6}, "rev-vdW-DF2 against r²SCAN+rVV10": {"on_each_member's_sign": {"agree": 13, "disagree": 0, "too_close_to_tell": 2}, "on_each_pair's_order": {"agree": 101, "disagree": 1, "too_close_to_tell": 3}, "mean_difference": 0.263, "mean_absolute_difference_as_percent_of_the_mean_size": 28.8, "mean_absolute_difference_in_changes_between_members_as_percent_of_their_mean_size": 14.0}, "RPBE against r²SCAN+rVV10": {"on_each_member's_sign": {"agree": 5, "disagree": 9, "too_close_to_tell": 1}, "on_each_pair's_order": {"agree": 87, "disagree": 11, "too_close_to_tell": 7}, "mean_difference": 1.51, "mean_absolute_difference_as_percent_of_the_mean_size": 163.8, "mean_absolute_difference_in_changes_between_members_as_percent_of_their_mean_size": 36.7}, "ωB97M-V on a cluster against r²SCAN+rVV10": {"on_each_member's_sign": {"agree": 6, "disagree": 0, "too_close_to_tell": 1}, "on_each_pair's_order": {"agree": 21, "disagree": 0}, "mean_difference": 0.124, "mean_absolute_difference_as_percent_of_the_mean_size": 18.6, "mean_absolute_difference_in_changes_between_members_as_percent_of_their_mean_size": 4.0}}}, {"quantity": "the adsorption energy, in eV", "methods_and_checks": [{"for": ["4H-SiC(0001), with one H on each top Si atom"], "about": "Plane-wave PAW DFT on slabs in VASP 6.6.1, with no zero-point terms. A learned potential proposed the structures, r²SCAN+rVV10 converged them, and any other method is a single point on those. This sort of step hasn't been checked against measurements. Where 17 of our saddles' energies from the gas were set against experiments, mostly for small molecules on silicon and metals, r²SCAN+rVV10 was off by 0.38 eV on average (70% of their mean size), and too low in 16. On the same structures the error was 0.30 eV (55%) in rev-vdW-DF2, 0.28 eV (51%) in RPBE. These checks, and any counts of repeated searches, are from calculations in our DFT code, another code. On our DFT code's structures for 81 cases, VASP's barriers and energies differed from that code's by a mean 0.016 eV in r²SCAN+rVV10 (1.4% of their mean size), by 0.009 eV or less in HSE06-D3(BJ) and RPBE (under 1%), and by 0.031 eV in rev-vdW-DF2 (3%). In the 38 quickest of 64 cases that were repeated whole, r²SCAN+rVV10's values differed by a median 0.013 eV (1%). But three of those searches ended with another path or site, and had values up to fourfold, or 1.5 eV, apart. RPBE has no dispersion term, so can put a state that dispersion binds, as it does a large adsorbed molecule, far too high. The methods' agreement is therefore also counted without it. A value “on a cluster” is a hybrid's on the slab, corrected to the named method on a cluster that is cut from it, and so isn't independent of that hybrid's."}, {"for": ["GaN(10-10), with one NH₂ on each top Ga and one H on each top N", "amorphous HfO₂ with 6.7 OH per nm²", "chlorinated α-Al₂O₃(0001), with 5.1 terminal Cl and 5.1 bridging OH per nm²", "hydroxylated monoclinic HfO₂(-111), with 2.3 terminal OH, 2.3 bridging OH and 2.3 H₂O per nm²", "hydroxylated monoclinic HfO₂(001), with 7.6 bridging OH per nm²", "hydroxylated monoclinic ZrO₂(-111), with 2.3 terminal OH, 2.3 bridging OH and 2.3 H₂O per nm²", "hydroxylated monoclinic ZrO₂(001), with 7.5 bridging OH per nm²", "hydroxylated α-Al₂O₃(0001), with 5.1 terminal OH and 5.1 bridging OH per nm²"], "about": "Plane-wave PAW DFT on slabs in VASP 6.6.1, with no zero-point terms. A learned potential proposed the structures, r²SCAN+rVV10 converged them, and any other method is a single point on those. This sort of step missed our check against measurements. Against 4 measured apparent activation energies, of silanes with silica's OH and of water with Al–CH₃, with zero-point terms added, r²SCAN+rVV10 was off by 0.27 eV on average (31% of their mean size), and too low in 2. On the same structures the error was 0.26 eV (30%) in HSE06-D3(BJ), 0.28 eV (33%) in rev-vdW-DF2, 0.48 eV (56%) in RPBE. Of 5 differences over 0.3 eV between those cases, r²SCAN+rVV10 had the right sign in 3, and was off by 0.45 eV (55%) on average. One reference was measured in supercritical CO₂, and one is our slope through two measured rates. No barrier of a metal precursor, or on a nitride, was checked. As a rough test of energies, one molecule's ligand exchanges in r²SCAN+rVV10 released this share of a whole cycle's measured heat, which includes the film's condensation: 72% for Al₂O₃. These checks, and any counts of repeated searches, are from calculations in our DFT code, another code. On our DFT code's structures for 81 cases, VASP's barriers and energies differed from that code's by a mean 0.016 eV in r²SCAN+rVV10 (1.4% of their mean size), by 0.009 eV or less in HSE06-D3(BJ) and RPBE (under 1%), and by 0.031 eV in rev-vdW-DF2 (3%). In the 38 quickest of 64 cases that were repeated whole, r²SCAN+rVV10's values differed by a median 0.013 eV (1%). But three of those searches ended with another path or site, and had values up to fourfold, or 1.5 eV, apart. RPBE has no dispersion term, so can put a state that dispersion binds, as it does a large adsorbed molecule, far too high. The methods' agreement is therefore also counted without it."}, {"for": ["amorphous SiO₂ with 4.1 OH per nm²", "dried amorphous SiO₂, with strained, exposed Si and 1.4 free OH per nm²", "α-cristobalite SiO₂(101) with 2.4 OSiMe₃ and 2.4 OH per nm²", "α-cristobalite SiO₂(101) with 4.9 NH₂ per nm²", "α-quartz SiO₂(0001) with 9.7 geminal silanols per nm²", "β-Si₃N₄(0001) with 6.0 OH and 6.0 NH per nm²", "β-Si₃N₄(10-10) with 4.5 NH₂ and 4.5 NH per nm²"], "about": "Plane-wave PAW DFT on slabs in VASP 6.6.1, with no zero-point terms. A learned potential proposed the structures, r²SCAN+rVV10 converged them, and any other method is a single point on those. This sort of step missed our check against measurements. Against 4 measured apparent activation energies, of silanes with silica's OH and of water with Al–CH₃, with zero-point terms added, r²SCAN+rVV10 was off by 0.27 eV on average (31% of their mean size), and too low in 2. On the same structures the error was 0.26 eV (30%) in HSE06-D3(BJ), 0.28 eV (33%) in rev-vdW-DF2, 0.48 eV (56%) in RPBE. Of 5 differences over 0.3 eV between those cases, r²SCAN+rVV10 had the right sign in 3, and was off by 0.45 eV (55%) on average. One reference was measured in supercritical CO₂, and one is our slope through two measured rates. No barrier of a metal precursor, or on a nitride, was checked. As a rough test of energies, one molecule's ligand exchanges in r²SCAN+rVV10 released this share of a whole cycle's measured heat, which includes the film's condensation: 72% for Al₂O₃. These checks, and any counts of repeated searches, are from calculations in our DFT code, another code. On our DFT code's structures for 81 cases, VASP's barriers and energies differed from that code's by a mean 0.016 eV in r²SCAN+rVV10 (1.4% of their mean size), by 0.009 eV or less in HSE06-D3(BJ) and RPBE (under 1%), and by 0.031 eV in rev-vdW-DF2 (3%). In the 38 quickest of 64 cases that were repeated whole, r²SCAN+rVV10's values differed by a median 0.013 eV (1%). But three of those searches ended with another path or site, and had values up to fourfold, or 1.5 eV, apart. RPBE has no dispersion term, so can put a state that dispersion binds, as it does a large adsorbed molecule, far too high. The methods' agreement is therefore also counted without it. A value “on a cluster” is a hybrid's on the slab, corrected to the named method on a cluster that is cut from it, and so isn't independent of that hybrid's."}], "members": [{"member": "4H-SiC(0001), with one H on each top Si atom", "note": "Its own record lists a doubt.", "r²SCAN+rVV10": -0.22, "HSE06-D3(BJ)": -0.32, "rev-vdW-DF2": -0.19, "RPBE": 0.11, "ωB97M-V on a cluster": -0.3}, {"member": "GaN(10-10), with one NH₂ on each top Ga and one H on each top N", "note": "Its own record lists a doubt. In its adsorbed state a bond of the surface's own has already changed.", "r²SCAN+rVV10": -1.61, "HSE06-D3(BJ)": -1.61, "rev-vdW-DF2": -1.27, "RPBE": -0.06}, {"member": "amorphous HfO₂ with 6.7 OH per nm²", "note": "Its own record lists a doubt. In its adsorbed state a bond of the surface's own has already changed. A deeper minimum, in which a bond had already parted, isn't counted. It lies at whichever site of one amorphous patch its own search chose, so a difference from another member can be that of their sites.", "r²SCAN+rVV10": -1.33, "HSE06-D3(BJ)": -1.32, "rev-vdW-DF2": -1.0, "RPBE": -0.02}, {"member": "amorphous SiO₂ with 4.1 OH per nm²", "note": "It lies at whichever site of one amorphous patch its own search chose, so a difference from another member can be that of their sites.", "r²SCAN+rVV10": -0.57, "HSE06-D3(BJ)": -0.65, "rev-vdW-DF2": -0.47, "RPBE": 0.22, "ωB97M-V on a cluster": -0.63}, {"member": "chlorinated α-Al₂O₃(0001), with 5.1 terminal Cl and 5.1 bridging OH per nm²", "note": "Its own record lists a doubt. In its adsorbed state a bond of the surface's own has already changed.", "r²SCAN+rVV10": -0.55, "HSE06-D3(BJ)": -0.38, "rev-vdW-DF2": -0.31, "RPBE": 0.85}, {"member": "dried amorphous SiO₂, with strained, exposed Si and 1.4 free OH per nm²", "note": "It lies at whichever site of one amorphous patch its own search chose, so a difference from another member can be that of their sites.", "r²SCAN+rVV10": -0.52, "HSE06-D3(BJ)": -0.57, "rev-vdW-DF2": -0.38, "RPBE": 0.38, "ωB97M-V on a cluster": -0.55}, {"member": "hydroxylated monoclinic HfO₂(-111), with 2.3 terminal OH, 2.3 bridging OH and 2.3 H₂O per nm²", "note": "Its own record lists a doubt. In its adsorbed state a bond of the surface's own has already changed.", "r²SCAN+rVV10": -2.8, "HSE06-D3(BJ)": -2.61, "rev-vdW-DF2": -2.05, "RPBE": -0.09}, {"member": "hydroxylated monoclinic HfO₂(001), with 7.6 bridging OH per nm²", "note": "Its own record lists a doubt.", "r²SCAN+rVV10": -1.65, "HSE06-D3(BJ)": -1.57, "rev-vdW-DF2": -1.17, "RPBE": 0.22}, {"member": "hydroxylated monoclinic ZrO₂(-111), with 2.3 terminal OH, 2.3 bridging OH and 2.3 H₂O per nm²", "note": "Its own record lists a doubt. Its path starts with one bond already parted, for which no saddle was located.", "r²SCAN+rVV10": -2.03, "HSE06-D3(BJ)": -1.86, "rev-vdW-DF2": -1.37, "RPBE": 0.73}, {"member": "hydroxylated monoclinic ZrO₂(001), with 7.5 bridging OH per nm²", "r²SCAN+rVV10": -1.58, "HSE06-D3(BJ)": -1.54, "rev-vdW-DF2": -1.14, "RPBE": 0.28}, {"member": "hydroxylated α-Al₂O₃(0001), with 5.1 terminal OH and 5.1 bridging OH per nm²", "note": "Its own record lists a doubt.", "r²SCAN+rVV10": -1.06, "HSE06-D3(BJ)": -0.95, "rev-vdW-DF2": -0.8, "RPBE": 0.23}, {"member": "α-cristobalite SiO₂(101) with 2.4 OSiMe₃ and 2.4 OH per nm²", "r²SCAN+rVV10": -0.37, "HSE06-D3(BJ)": -0.37, "rev-vdW-DF2": -0.22, "RPBE": 0.72, "ωB97M-V on a cluster": -0.36}, {"member": "α-cristobalite SiO₂(101) with 4.9 NH₂ per nm²", "r²SCAN+rVV10": -0.93, "HSE06-D3(BJ)": -0.88, "rev-vdW-DF2": -0.71, "RPBE": 0.21, "ωB97M-V on a cluster": -0.92}, {"member": "α-quartz SiO₂(0001) with 9.7 geminal silanols per nm²", "note": "Its own record lists a doubt.", "r²SCAN+rVV10": -0.34, "HSE06-D3(BJ)": -0.32, "rev-vdW-DF2": -0.24, "RPBE": 0.2, "ωB97M-V on a cluster": -0.33}, {"member": "β-Si₃N₄(0001) with 6.0 OH and 6.0 NH per nm²", "note": "Its own record lists a doubt. In its adsorbed state a bond of the surface's own has already changed.", "r²SCAN+rVV10": -0.69, "HSE06-D3(BJ)": -0.57, "rev-vdW-DF2": -0.39, "RPBE": 0.74, "ωB97M-V on a cluster": -0.64}, {"member": "β-Si₃N₄(10-10) with 4.5 NH₂ and 4.5 NH per nm²", "note": "Its own record lists a doubt. In its adsorbed state a bond of the surface's own has already changed.", "r²SCAN+rVV10": -1.28, "HSE06-D3(BJ)": -1.24, "rev-vdW-DF2": -1.04, "RPBE": 0.16, "ωB97M-V on a cluster": -1.27}], "agreement": {"margin": 0.03, "all methods but RPBE and ωB97M-V on a cluster": {"on_each_member's_sign": {"agree": 16, "disagree": 0}, "on_each_pair's_order": {"agree": 108, "disagree": 3, "too_close_to_tell": 9}}, "all methods": {"on_each_member's_sign": {"agree": 2, "disagree": 13, "too_close_to_tell": 1}, "on_each_pair's_order": {"agree": 63, "disagree": 39, "too_close_to_tell": 18}}, "HSE06-D3(BJ) against r²SCAN+rVV10": {"on_each_member's_sign": {"agree": 16, "disagree": 0}, "on_each_pair's_order": {"agree": 110, "disagree": 2, "too_close_to_tell": 8}, "mean_difference": 0.0481, "mean_absolute_difference_as_percent_of_the_mean_size": 7.0, "mean_absolute_difference_in_changes_between_members_as_percent_of_their_mean_size": 12.6}, "rev-vdW-DF2 against r²SCAN+rVV10": {"on_each_member's_sign": {"agree": 16, "disagree": 0}, "on_each_pair's_order": {"agree": 110, "disagree": 3, "too_close_to_tell": 7}, "mean_difference": 0.299, "mean_absolute_difference_as_percent_of_the_mean_size": 27.3, "mean_absolute_difference_in_changes_between_members_as_percent_of_their_mean_size": 27.7}, "RPBE against r²SCAN+rVV10": {"on_each_member's_sign": {"agree": 2, "disagree": 13, "too_close_to_tell": 1}, "on_each_pair's_order": {"agree": 65, "disagree": 37, "too_close_to_tell": 18}, "mean_difference": 1.4, "mean_absolute_difference_as_percent_of_the_mean_size": 127.8, "mean_absolute_difference_in_changes_between_members_as_percent_of_their_mean_size": 92.8}, "ωB97M-V on a cluster against r²SCAN+rVV10": {"on_each_member's_sign": {"agree": 8, "disagree": 0}, "on_each_pair's_order": {"agree": 25, "disagree": 0, "too_close_to_tell": 3}, "mean_difference": -0.01, "mean_absolute_difference_as_percent_of_the_mean_size": 5.3, "mean_absolute_difference_in_changes_between_members_as_percent_of_their_mean_size": 12.1}}}, {"quantity": "the reaction energy, in eV", "methods_and_checks": [{"for": ["4H-SiC(0001), with one H on each top Si atom"], "about": "Plane-wave PAW DFT on slabs in VASP 6.6.1, with no zero-point terms. A learned potential proposed the structures, r²SCAN+rVV10 converged them, and any other method is a single point on those. This sort of step hasn't been checked against measurements. Where 17 of our saddles' energies from the gas were set against experiments, mostly for small molecules on silicon and metals, r²SCAN+rVV10 was off by 0.38 eV on average (70% of their mean size), and too low in 16. On the same structures the error was 0.30 eV (55%) in rev-vdW-DF2, 0.28 eV (51%) in RPBE. These checks, and any counts of repeated searches, are from calculations in our DFT code, another code. On our DFT code's structures for 81 cases, VASP's barriers and energies differed from that code's by a mean 0.016 eV in r²SCAN+rVV10 (1.4% of their mean size), by 0.009 eV or less in HSE06-D3(BJ) and RPBE (under 1%), and by 0.031 eV in rev-vdW-DF2 (3%). In the 38 quickest of 64 cases that were repeated whole, r²SCAN+rVV10's values differed by a median 0.013 eV (1%). But three of those searches ended with another path or site, and had values up to fourfold, or 1.5 eV, apart. RPBE has no dispersion term, so can put a state that dispersion binds, as it does a large adsorbed molecule, far too high. The methods' agreement is therefore also counted without it. A value “on a cluster” is a hybrid's on the slab, corrected to the named method on a cluster that is cut from it, and so isn't independent of that hybrid's."}, {"for": ["GaN(10-10), with one NH₂ on each top Ga and one H on each top N", "amorphous HfO₂ with 6.7 OH per nm²", "chlorinated α-Al₂O₃(0001), with 5.1 terminal Cl and 5.1 bridging OH per nm²", "hydroxylated monoclinic HfO₂(-111), with 2.3 terminal OH, 2.3 bridging OH and 2.3 H₂O per nm²", "hydroxylated monoclinic HfO₂(001), with 7.6 bridging OH per nm²", "hydroxylated monoclinic ZrO₂(-111), with 2.3 terminal OH, 2.3 bridging OH and 2.3 H₂O per nm²", "hydroxylated monoclinic ZrO₂(-111), with 4.5 bridging OH per nm²", "hydroxylated monoclinic ZrO₂(001), with 7.5 bridging OH per nm²", "hydroxylated α-Al₂O₃(0001), with 5.1 terminal OH and 5.1 bridging OH per nm²", "hydroxylated α-Al₂O₃(1-102), with 4.1 terminal OH and 4.1 bridging OH per nm²"], "about": "Plane-wave PAW DFT on slabs in VASP 6.6.1, with no zero-point terms. A learned potential proposed the structures, r²SCAN+rVV10 converged them, and any other method is a single point on those. This sort of step missed our check against measurements. Against 4 measured apparent activation energies, of silanes with silica's OH and of water with Al–CH₃, with zero-point terms added, r²SCAN+rVV10 was off by 0.27 eV on average (31% of their mean size), and too low in 2. On the same structures the error was 0.26 eV (30%) in HSE06-D3(BJ), 0.28 eV (33%) in rev-vdW-DF2, 0.48 eV (56%) in RPBE. Of 5 differences over 0.3 eV between those cases, r²SCAN+rVV10 had the right sign in 3, and was off by 0.45 eV (55%) on average. One reference was measured in supercritical CO₂, and one is our slope through two measured rates. No barrier of a metal precursor, or on a nitride, was checked. As a rough test of energies, one molecule's ligand exchanges in r²SCAN+rVV10 released this share of a whole cycle's measured heat, which includes the film's condensation: 72% for Al₂O₃. These checks, and any counts of repeated searches, are from calculations in our DFT code, another code. On our DFT code's structures for 81 cases, VASP's barriers and energies differed from that code's by a mean 0.016 eV in r²SCAN+rVV10 (1.4% of their mean size), by 0.009 eV or less in HSE06-D3(BJ) and RPBE (under 1%), and by 0.031 eV in rev-vdW-DF2 (3%). In the 38 quickest of 64 cases that were repeated whole, r²SCAN+rVV10's values differed by a median 0.013 eV (1%). But three of those searches ended with another path or site, and had values up to fourfold, or 1.5 eV, apart. RPBE has no dispersion term, so can put a state that dispersion binds, as it does a large adsorbed molecule, far too high. The methods' agreement is therefore also counted without it."}, {"for": ["amorphous SiO₂ with 4.1 OH per nm²", "dried amorphous SiO₂, with strained, exposed Si and 1.4 free OH per nm²", "α-cristobalite SiO₂(101) with 2.4 OSiMe₃ and 2.4 OH per nm²", "α-cristobalite SiO₂(101) with 4.9 NH₂ per nm²", "α-quartz SiO₂(0001) with 9.7 geminal silanols per nm²", "β-Si₃N₄(0001) with 6.0 OH and 6.0 NH per nm²", "β-Si₃N₄(10-10) with 4.5 NH₂ and 4.5 NH per nm²"], "about": "Plane-wave PAW DFT on slabs in VASP 6.6.1, with no zero-point terms. A learned potential proposed the structures, r²SCAN+rVV10 converged them, and any other method is a single point on those. This sort of step missed our check against measurements. Against 4 measured apparent activation energies, of silanes with silica's OH and of water with Al–CH₃, with zero-point terms added, r²SCAN+rVV10 was off by 0.27 eV on average (31% of their mean size), and too low in 2. On the same structures the error was 0.26 eV (30%) in HSE06-D3(BJ), 0.28 eV (33%) in rev-vdW-DF2, 0.48 eV (56%) in RPBE. Of 5 differences over 0.3 eV between those cases, r²SCAN+rVV10 had the right sign in 3, and was off by 0.45 eV (55%) on average. One reference was measured in supercritical CO₂, and one is our slope through two measured rates. No barrier of a metal precursor, or on a nitride, was checked. As a rough test of energies, one molecule's ligand exchanges in r²SCAN+rVV10 released this share of a whole cycle's measured heat, which includes the film's condensation: 72% for Al₂O₃. These checks, and any counts of repeated searches, are from calculations in our DFT code, another code. On our DFT code's structures for 81 cases, VASP's barriers and energies differed from that code's by a mean 0.016 eV in r²SCAN+rVV10 (1.4% of their mean size), by 0.009 eV or less in HSE06-D3(BJ) and RPBE (under 1%), and by 0.031 eV in rev-vdW-DF2 (3%). In the 38 quickest of 64 cases that were repeated whole, r²SCAN+rVV10's values differed by a median 0.013 eV (1%). But three of those searches ended with another path or site, and had values up to fourfold, or 1.5 eV, apart. RPBE has no dispersion term, so can put a state that dispersion binds, as it does a large adsorbed molecule, far too high. The methods' agreement is therefore also counted without it. A value “on a cluster” is a hybrid's on the slab, corrected to the named method on a cluster that is cut from it, and so isn't independent of that hybrid's."}], "members": [{"member": "4H-SiC(0001), with one H on each top Si atom", "note": "Its own record lists a doubt.", "r²SCAN+rVV10": 2.28, "HSE06-D3(BJ)": 1.81, "rev-vdW-DF2": 2.22, "RPBE": 2.88, "ωB97M-V on a cluster": 1.96}, {"member": "GaN(10-10), with one NH₂ on each top Ga and one H on each top N", "note": "Its own record lists a doubt.", "r²SCAN+rVV10": -1.12, "HSE06-D3(BJ)": -1.52, "rev-vdW-DF2": -0.97, "RPBE": -0.27}, {"member": "amorphous HfO₂ with 6.7 OH per nm²", "note": "Its own record lists a doubt. A deeper minimum, in which a bond had already parted, isn't counted. It lies at whichever site of one amorphous patch its own search chose, so a difference from another member can be that of their sites.", "r²SCAN+rVV10": -1.19, "HSE06-D3(BJ)": -1.28, "rev-vdW-DF2": -0.89, "RPBE": 0.15}, {"member": "amorphous SiO₂ with 4.1 OH per nm²", "note": "It lies at whichever site of one amorphous patch its own search chose, so a difference from another member can be that of their sites.", "r²SCAN+rVV10": -0.22, "HSE06-D3(BJ)": -0.41, "rev-vdW-DF2": -0.19, "RPBE": 0.22}, {"member": "chlorinated α-Al₂O₃(0001), with 5.1 terminal Cl and 5.1 bridging OH per nm²", "note": "Its own record lists a doubt. In RPBE another of its products lies lower.", "r²SCAN+rVV10": 1.32, "HSE06-D3(BJ)": 1.41, "rev-vdW-DF2": 1.46, "RPBE": 3.4}, {"member": "dried amorphous SiO₂, with strained, exposed Si and 1.4 free OH per nm²", "note": "It lies at whichever site of one amorphous patch its own search chose, so a difference from another member can be that of their sites.", "r²SCAN+rVV10": -0.25, "HSE06-D3(BJ)": -0.4, "rev-vdW-DF2": -0.18, "RPBE": 0.36, "ωB97M-V on a cluster": -0.36}, {"member": "hydroxylated monoclinic HfO₂(-111), with 2.3 terminal OH, 2.3 bridging OH and 2.3 H₂O per nm²", "note": "Its own record lists a doubt.", "r²SCAN+rVV10": -1.51, "HSE06-D3(BJ)": -1.59, "rev-vdW-DF2": -1.05, "RPBE": 0.29}, {"member": "hydroxylated monoclinic HfO₂(001), with 7.6 bridging OH per nm²", "note": "Its own record lists a doubt.", "r²SCAN+rVV10": -1.33, "HSE06-D3(BJ)": -1.42, "rev-vdW-DF2": -1.03, "RPBE": 0.09}, {"member": "hydroxylated monoclinic ZrO₂(-111), with 2.3 terminal OH, 2.3 bridging OH and 2.3 H₂O per nm²", "note": "Its own record lists a doubt.", "r²SCAN+rVV10": -1.59, "HSE06-D3(BJ)": -1.73, "rev-vdW-DF2": -1.17, "RPBE": 0.16}, {"member": "hydroxylated monoclinic ZrO₂(-111), with 4.5 bridging OH per nm²", "note": "Its own record lists a doubt.", "r²SCAN+rVV10": -2.48, "HSE06-D3(BJ)": -2.72, "rev-vdW-DF2": -2.05, "RPBE": -0.86}, {"member": "hydroxylated monoclinic ZrO₂(001), with 7.5 bridging OH per nm²", "r²SCAN+rVV10": -1.3, "HSE06-D3(BJ)": -1.43, "rev-vdW-DF2": -1.03, "RPBE": 0.08}, {"member": "hydroxylated α-Al₂O₃(0001), with 5.1 terminal OH and 5.1 bridging OH per nm²", "note": "Its own record lists a doubt.", "r²SCAN+rVV10": -0.66, "HSE06-D3(BJ)": -0.84, "rev-vdW-DF2": -0.53, "RPBE": 0.14}, {"member": "hydroxylated α-Al₂O₃(1-102), with 4.1 terminal OH and 4.1 bridging OH per nm²", "note": "Its own record lists a doubt. Its largest rise ends at a product far above its lowest.", "r²SCAN+rVV10": -1.47, "HSE06-D3(BJ)": -1.68, "rev-vdW-DF2": -1.24, "RPBE": -0.5}, {"member": "α-cristobalite SiO₂(101) with 2.4 OSiMe₃ and 2.4 OH per nm²", "r²SCAN+rVV10": 0.04, "HSE06-D3(BJ)": -0.11, "rev-vdW-DF2": 0.12, "RPBE": 1.0}, {"member": "α-cristobalite SiO₂(101) with 4.9 NH₂ per nm²", "r²SCAN+rVV10": 0.17, "HSE06-D3(BJ)": -0.05, "rev-vdW-DF2": 0.18, "RPBE": 0.65}, {"member": "α-quartz SiO₂(0001) with 9.7 geminal silanols per nm²", "note": "Its own record lists a doubt. In RPBE another of its products lies lower.", "r²SCAN+rVV10": 0.21, "HSE06-D3(BJ)": 0.22, "rev-vdW-DF2": 0.39, "RPBE": 1.19}, {"member": "β-Si₃N₄(0001) with 6.0 OH and 6.0 NH per nm²", "note": "Its own record lists a doubt.", "r²SCAN+rVV10": -0.14, "HSE06-D3(BJ)": -0.34, "rev-vdW-DF2": -0.09, "RPBE": 0.31}, {"member": "β-Si₃N₄(10-10) with 4.5 NH₂ and 4.5 NH per nm²", "note": "Its own record lists a doubt.", "r²SCAN+rVV10": -0.76, "HSE06-D3(BJ)": -1.1, "rev-vdW-DF2": -0.72, "RPBE": -0.06, "ωB97M-V on a cluster": -1.0}], "agreement": {"margin": 0.03, "all methods but RPBE and ωB97M-V on a cluster": {"on_each_member's_sign": {"agree": 16, "disagree": 2}, "on_each_pair's_order": {"agree": 144, "disagree": 5, "too_close_to_tell": 4}}, "all methods": {"on_each_member's_sign": {"agree": 7, "disagree": 11}, "on_each_pair's_order": {"agree": 125, "disagree": 22, "too_close_to_tell": 6}}, "HSE06-D3(BJ) against r²SCAN+rVV10": {"on_each_member's_sign": {"agree": 16, "disagree": 2}, "on_each_pair's_order": {"agree": 147, "disagree": 4, "too_close_to_tell": 2}, "mean_difference": -0.177, "mean_absolute_difference_as_percent_of_the_mean_size": 18.7, "mean_absolute_difference_in_changes_between_members_as_percent_of_their_mean_size": 11.9}, "rev-vdW-DF2 against r²SCAN+rVV10": {"on_each_member's_sign": {"agree": 18, "disagree": 0}, "on_each_pair's_order": {"agree": 146, "disagree": 3, "too_close_to_tell": 4}, "mean_difference": 0.179, "mean_absolute_difference_as_percent_of_the_mean_size": 18.6, "mean_absolute_difference_in_changes_between_members_as_percent_of_their_mean_size": 14.3}, "RPBE against r²SCAN+rVV10": {"on_each_member's_sign": {"agree": 9, "disagree": 9}, "on_each_pair's_order": {"agree": 125, "disagree": 22, "too_close_to_tell": 6}, "mean_difference": 1.07, "mean_absolute_difference_as_percent_of_the_mean_size": 106.6, "mean_absolute_difference_in_changes_between_members_as_percent_of_their_mean_size": 47.2}, "ωB97M-V on a cluster against r²SCAN+rVV10": {"on_each_member's_sign": {"agree": 3, "disagree": 0}, "on_each_pair's_order": {"agree": 3, "disagree": 0}, "mean_difference": -0.223, "mean_absolute_difference_as_percent_of_the_mean_size": 20.4, "mean_absolute_difference_in_changes_between_members_as_percent_of_their_mean_size": 6.9}}}]}